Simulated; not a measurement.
{"formula": "LiB", "space_group": "P6_3/mmc", "property": "Bader charges", "method": {"name": "r²SCAN, with Bader's analysis of the density", "program": "our DFT code", "known_error": "In our tests on over 100 crystals, our DFT code's and VASP's mean charges of an element differed by 0.01 e in the median, and by about 0.3 e at most, in perchlorates, where our DFT code's match a calculation with all the electrons."}, "notes": ["A Bader charge is not an oxidation state: in a salt it's usually smaller, and in an alloy it also counts how the atoms share the space.", "Our own script averages the atoms' charges, and gives any maximum of the density on a bond between two like atoms of a non-metal or metalloid to those atoms.", "Electrons between the atoms, as in an electride, count as an atom's unless the density has a maximum there."], "structure": {"cell": {"a": 4.023, "c": 3.1}, "sites": [["Li", "2c", "1/3", "2/3", 0.25], ["B", "2b", 0, 0, 0.25]], "relaxed_in": "r²SCAN", "starting_structure": "a calculated one from the Materials Project"}, "values": {"mean_charges_e": {"Li": 0.86, "B": -0.86}, "mean_basin_volumes_Å3": {"Li": 3.6, "B": 18.1}}, "ground_state": {"method": "r²SCAN", "program": "our DFT code", "energy_above_hull_meV_per_atom": 31, "magnetic_order": "none"}, "run_times": {"this_property": ["Our DFT code, r²SCAN single point with Bader charges (4 atoms, 6,069 k-points): 6 s on 4 vCPUs (AMD EPYC)."]}}